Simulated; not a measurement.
{"film": "amorphous In–Ga–Zn oxide (In:Ga:Zn = 2:3:1)", "defect": "an oxygen vacancy", "method": "Plane-wave PAW DFT in VASP 6.6.1, with the potentials In_d, Ga_d_GW, Zn, O and H, at 450 eV, in a periodic amorphous cell of about 72 metal atoms, made self-consistent at the one k-point (¼, ¼, ¼). Each run begins with a rough one in PBEsol, which in a charged cell gives a BRMIX warning, as it starts from neutral atoms. Every run is a single point at a structure that r²SCAN relaxed in our DFT code, in a cell that a learned potential had quenched. A defect's structure is a minimum from a search about one site. It needn't be the lowest there, nor its charge the stable one. The cell has one defect for about 100 O, and a uniform background cancels any charge. Its O are matched to the perfect film's by the least movement, which also names any vacant site, and a distance from the defect is from the nearest of that site and its H. The O K edge is the absorption of X-rays by one O's 1s electron, in the dipole approximation, as the mean of three polarisations. The cell is made self-consistent, without spin, with a whole 1s electron or half of one taken from that O and from the cell, in the meta-GGA r²SCAN or LAK. With that density held, the empty levels are found at four special k-points. A line's energy is its level, plus the cost in total energy of the whole hole in the same functional, plus one constant for each method, which puts crystalline ZnO's highest peak at 537.6 eV, the median of seven published spectra, which span 1.1 eV. Lines are Gaussians, 1 eV wide at half height, and there are no vibrations or excitations of a second electron. Everything is for 528 to 548 eV. The edge is where the cross-section first reaches 0.25 Mb, the mean energy is weighted by it, and a peak is a maximum that stands out by 3% of the highest. An initial-state shift is the depth of r²SCAN's 1s level with no hole, less the mean in the perfect cell. For that, the levels of the half of the atoms that lie furthest from the defect are aligned with the perfect cell's. The O is the hydroxyl's, or at a vacancy the one within 4 Å whose level the vacancy changes most, up or down. It's compared with the O at the same site of the perfect film. A film's spectrum would be the mean over all its O. In, Ga and Zn count as bonded to O within 2.65, 2.35 and 2.5 Å, and to H within 2.45, 2.2 and 2.25, and H to O within 1.3.", "film's_making": "The film is modelled by 8 cubic, periodic and stoichiometric cells of 174 atoms, with no surface and no hydrogen of their own. A learned potential cooled each from a melt, at 10 K/ps from 1,900 to 700 K, at no pressure. r²SCAN relaxed the cells to zero pressure, though a cube keeps a shear stress of about 1 GPa, and aged them: it put a vacancy (neutral, and +2) or a proton at each O, or a hydride beside each metal atom, relaxed, undid that and relaxed again, and kept any form that was over 0.04 eV lower with no O–O or metal–metal bond. A wider search can still find lower ones. A sputtered or ALD film isn't made so, and its structure may differ.", "known_errors": "At three sites in r²SCAN with a whole hole, a 3×3×3 mesh in place of the four k-points changed the cross-section by 1% on average, and moved the edge and peaks by at most 0.1 eV, though a faint peak can come or go. No larger cell was tried, and no second code has repeated a spectrum.", "lab_check": "Six measured peaks of crystalline β-Ga₂O₃, In₂O₃ and Mg(OH)₂ were compared with our nearest ones. On the scale that we had fixed beforehand, from the highest peaks of ZnO and MgO, r²SCAN's with a whole hole were 1.0 eV off on average, or 30% of the peaks' spacing, which misses our bar of 15%. That matched different peaks of MgO, so after seeing the spectra we set the scale here on ZnO alone. On it the miss is 0.5 eV (15%) with a whole hole in either functional, which is no fresh test. Half a hole does as well on the oxides, but gives no separate first peak in the hydroxide. The heights weren't checked, and we found no measured spectrum of a film like these or of a defect.", "series": "O K edges: oxygen vacancies in amorphous In–Ga–Zn oxide (In:Ga:Zn = 2:3:1)", "cell": {"name": "cell 1, site 162", "atoms_with_no_defect": "In24 Ga36 Zn12 O102", "side_Å": 13.03, "film's_density_g/cm³": 5.81}, "charge": "0", "metals_about_the_vacant_site_in_the_perfect_film": "InGa2", "atoms_within_4_Å_of_the_defect_or_described_below,_by_their_numbers_in_this_cell,_xyz_in_Å": "the vacant site: 0.00 0.00 0.00; Ga 37: 0.30 0.80 1.18; Ga 43: -1.37 -0.18 -0.54; In 15: 1.00 -1.99 -0.40; O 110: -1.07 -2.03 -0.72; O 135: 0.99 -0.72 -2.17; O 132: 1.46 -0.37 2.28; Ga 27: 0.24 1.03 -2.52; O 78: 1.66 2.07 0.79; O 144: -0.11 2.47 -1.32; O 165: -1.59 0.55 -2.27; O 128: -2.87 0.00 0.49; O 79: 2.78 -0.94 -0.13; O 126: -0.97 1.75 2.29; Ga 47: 1.66 2.95 -0.89; O 138: 2.22 1.58 -2.21; Ga 58: 3.01 -0.10 -1.79; Ga 38: -2.75 1.28 1.83; O 116: -1.46 -1.31 2.98; Ga 42: 3.22 -0.35 1.56; O 164: 1.07 -3.17 1.32; In 21: 0.32 -2.38 3.06", "O": "atom 135", "is": "the most changed O within 4 Å", "neighbours_(and_how_many_O_each_metal_has)": "Ga at 1.94 Å (5 O), Ga at 1.95 Å (5 O), Ga at 2.15 Å (5 O), In at 2.18 Å (5 O)", "from_the_defect_Å": 2.49, "in_the_perfect_film": "Ga at 1.84 Å (4 O), Ga at 2.03 Å (5 O), Ga at 2.16 Å (5 O), In at 2.25 Å (6 O)", "moved_from_there_Å": 0.34, "initial-state_shift_in_r²SCAN_eV": 0.26, "of_which_the_change_from_the_perfect_film_eV": -0.37, "absorption_in_the_perfect_film": {"cross-section_in_Mb_at_every_0.5_eV_from_528_eV": {"r²SCAN, whole hole": "0.00 0.00 0.00 0.00 0.00 0.00 0.00 0.02 0.08 0.19 0.38 0.65 0.93 1.28 1.50 1.23 0.86 0.75 0.80 0.87 0.75 0.56 0.50 0.54 0.59 0.60 0.63 0.66 0.66 0.57 0.44 0.37 0.30 0.24 0.24 0.28 0.30 0.30 0.30 0.32 0.32", "r²SCAN, half a hole": "0.00 0.00 0.00 0.00 0.00 0.00 0.01 0.04 0.09 0.18 0.32 0.48 0.72 1.08 1.41 1.45 1.17 0.93 0.96 1.05 0.93 0.73 0.64 0.68 0.76 0.81 0.84 0.87 0.86 0.73 0.61 0.48 0.36 0.31 0.34 0.35 0.33 0.34 0.36 0.37 0.35", "LAK, whole hole": "0.00 0.00 0.00 0.00 0.00 0.00 0.00 0.03 0.09 0.21 0.40 0.65 0.91 1.25 1.45 1.18 0.83 0.72 0.79 0.85 0.71 0.52 0.47 0.50 0.56 0.58 0.60 0.63 0.63 0.56 0.45 0.37 0.31 0.25 0.24 0.28 0.29 0.29 0.30 0.32 0.32"}, "peaks_in_eV_(and_Mb)": {"r²SCAN, whole hole": "535.0 (1.50), 537.5 (0.87), 541.7 (0.67)", "r²SCAN, half a hole": "535.3 (1.48), 537.5 (1.05), 541.7 (0.88)", "LAK, whole hole": "534.9 (1.45), 537.4 (0.85), 541.8 (0.64)"}, "edge_eV": {"r²SCAN, whole hole": 532.69, "r²SCAN, half a hole": 532.77, "LAK, whole hole": 532.63}, "mean_energy_eV": {"r²SCAN, whole hole": 538.59, "r²SCAN, half a hole": 538.99, "LAK, whole hole": 538.59}}, "absorption_with_the_defect": {"cross-section_in_Mb_at_every_0.5_eV_from_528_eV": {"r²SCAN, whole hole": "0.00 0.00 0.00 0.00 0.00 0.00 0.01 0.06 0.18 0.32 0.49 0.73 0.94 1.15 1.29 1.15 0.80 0.55 0.45 0.41 0.43 0.47 0.52 0.62 0.77 0.89 0.91 0.84 0.70 0.59 0.51 0.41 0.34 0.33 0.33 0.32 0.29 0.31 0.33 0.33 0.35", "r²SCAN, half a hole": "0.00 0.00 0.00 0.00 0.00 0.01 0.04 0.11 0.23 0.35 0.47 0.60 0.79 1.02 1.29 1.34 1.06 0.80 0.62 0.53 0.50 0.49 0.53 0.67 0.87 1.05 1.11 1.03 0.91 0.80 0.65 0.53 0.46 0.44 0.41 0.35 0.36 0.37 0.37 0.39 0.42", "LAK, whole hole": "0.00 0.00 0.00 0.00 0.00 0.00 0.02 0.07 0.18 0.32 0.49 0.72 0.93 1.11 1.22 1.09 0.77 0.54 0.45 0.40 0.42 0.45 0.49 0.58 0.73 0.83 0.84 0.80 0.69 0.59 0.50 0.41 0.35 0.34 0.34 0.32 0.29 0.31 0.32 0.32 0.34"}, "peaks_in_eV_(and_Mb)": {"r²SCAN, whole hole": "535.0 (1.29), 540.8 (0.91)", "r²SCAN, half a hole": "535.3 (1.37), 540.9 (1.11)", "LAK, whole hole": "535.0 (1.22), 540.8 (0.84)"}, "edge_eV": {"r²SCAN, whole hole": 532.25, "r²SCAN, half a hole": 532.09, "LAK, whole hole": 532.25}, "mean_energy_eV": {"r²SCAN, whole hole": 538.87, "r²SCAN, half a hole": 539.16, "LAK, whole hole": 538.88}}, "change_from_the_perfect_film_eV": {"edge": {"r²SCAN, whole hole": -0.44, "r²SCAN, half a hole": -0.68, "LAK, whole hole": -0.38}, "mean energy": {"r²SCAN, whole hole": 0.28, "r²SCAN, half a hole": 0.17, "LAK, whole hole": 0.29}}, "run_times": ["r²SCAN ground state, with core levels and field gradients, in VASP, 2 runs (173 to 174 atoms): 530 to 664 s each on 16 vCPUs (AMD EPYC).", "r²SCAN single point with a core hole, and its absorption at that density, in VASP, 2 runs (173 to 174 atoms): 1,481 to 4,202 s each on 16 vCPUs (AMD EPYC).", "r²SCAN single point with half a core hole, and its absorption at that density, in VASP, 2 runs (173 to 174 atoms): 1,848 to 2,381 s each on 16 vCPUs (AMD EPYC).", "LAK single point with a core hole, and its absorption at that density, in VASP, 2 runs (173 to 174 atoms): 1,980 to 1,987 s each on 16 vCPUs (AMD EPYC, Intel Xeon).", "LAK ground state, with core levels and field gradients, in VASP, 2 runs (173 to 174 atoms): 603 to 1,126 s each on 16 vCPUs (AMD EPYC)."]}